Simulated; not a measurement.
{"formula": "Cs2NaLi3As2", "space_group": "Pm", "property": "electric field gradients and quadrupole couplings", "method": {"name": "r²SCAN+rVV10", "program": "dft", "known_error": "In our tests on 74 crystals, 83 quadrupole couplings of various elements lay typically 10% from the measured ones, and within 25% four times in five, though small ones can be far off."}, "notes": ["The gradients are for atoms at rest. Vzz is the tensor's principal value of largest size. A coupling is the size of eQVzz/h, for the isotope's tabulated quadrupole moment Q (Stone, IAEA, INDC(NDS)-0833, 2021). A site's number counts its element's sites in the structure's order."], "caution": "Some of these results are doubtful; see the notes after them.", "values": {"sites": {"Cs1": {"Vzz_1e21_V_per_m2": -6.42, "asymmetry": 0.57, "isotope": "133Cs", "quadrupole_coupling_size_MHz": 0.532, "highest_NQR_line_MHz": 0.11}, "Cs2": {"Vzz_1e21_V_per_m2": -10.3, "asymmetry": 0.04, "isotope": "133Cs", "quadrupole_coupling_size_MHz": 0.853, "highest_NQR_line_MHz": 0.183}, "Na": {"Vzz_1e21_V_per_m2": 2.48, "asymmetry": 0.04, "isotope": "23Na", "quadrupole_coupling_size_MHz": 6.24, "highest_NQR_line_MHz": 3.12}, "Li1": {"Vzz_1e21_V_per_m2": 0.31, "asymmetry": 0.13, "isotope": "7Li", "quadrupole_coupling_size_MHz": 0.3, "highest_NQR_line_MHz": 0.151}, "Li2": {"Vzz_1e21_V_per_m2": 0.3, "asymmetry": 0.02, "isotope": "7Li", "quadrupole_coupling_size_MHz": 0.294, "highest_NQR_line_MHz": 0.147}, "Li3": {"Vzz_1e21_V_per_m2": 0.29, "asymmetry": 0.14, "isotope": "7Li", "quadrupole_coupling_size_MHz": 0.283, "highest_NQR_line_MHz": 0.142}, "As1": {"Vzz_1e21_V_per_m2": 4.42, "asymmetry": 0.25, "Vzz_axis": "along a", "isotope": "75As", "quadrupole_coupling_size_MHz": 33.3, "highest_NQR_line_MHz": 16.8}, "As2": {"Vzz_1e21_V_per_m2": 5.83, "asymmetry": 0.98, "isotope": "75As", "quadrupole_coupling_size_MHz": 43.8, "highest_NQR_line_MHz": 25.2}}}, "structure": {"cell": {"a": 6.803, "b": 4.612, "c": 7.158, "beta": 91.1}, "sites": [["Cs", "1a", 0, 0, 0], ["Cs", "1b", 0.1928, 0.5, 0.4687], ["Na", "1a", 0.4798, 0, 0.7888], ["Li", "1a", 0.5384, 0, 0.1858], ["Li", "1b", 0.6843, 0.5, 0.3201], ["Li", "1b", 0.6988, 0.5, 0.6922], ["As", "1a", 0.7557, 0, 0.4941], ["As", "1b", 0.4801, 0.5, 0.0139]], "relaxed_in": "r²SCAN+rVV10", "starting_structure": "a calculated one from the Open Quantum Materials Database"}, "ground_state": {"method": "r²SCAN+rVV10", "program": "dft", "energy_above_hull_meV_per_atom": 28, "magnetic_order": "none"}, "notes_on_the_results": {"notes": ["By Löwdin's projections, As1's p orbital along the axis of Vzz holds 1.47 electrons, and the two across it 1.54 each on average; As2's p orbital along the axis of Vzz holds 1.47 electrons, and the two across it 1.56 each on average. These counts move charge from anions to cations, so they compare only between sites with like neighbours, and to about 0.03 electron. In our tests an imbalance of under 0.2 electron followed the gradient poorly.", "Where the asymmetry is near 1, Vzz's sign and axis say little.", "The remaining notes are on the crystal's structure and ground state.", "At its size, the gap in r²SCAN+rVV10 is typically 20 to 40% too narrow, by our tests, and can be under half the real one."]}, "run_times": {"this_property": ["r²SCAN+rVV10 single point with electric field gradients (8 atoms, 180 k-points): 36 s on 4 vCPUs (Intel Xeon).", "r²SCAN+rVV10 single point (8 atoms, 180 k-points): 58 s on 4 vCPUs (Intel Xeon).", "Together these used 6.3 vCPU-minutes."]}}